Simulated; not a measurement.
{"film": "densified amorphous SiO₂", "guest": "Bi", "charge": "+1", "method": "Plane-wave PAW DFT in our DFT code, at Γ, in fixed periodic cells with one added atom of the guest. Many starts were proposed by a learned potential, and r²SCAN found every structure here, with a cutoff of 330 eV, coarse grids and a held total spin. Energies are single points at those structures, with a free spin and the program's search for lower electronic states, in r²SCAN, r²SCAN+rVV10 and PBEsol at 570 eV, and in HSE06 and DD-PBE0 at 510 eV. (The cutoffs are smooth, and the program's warnings quote their upper ends, 10% higher.) Another method may prefer another site, spin or path than r²SCAN's. DD-PBE0 is PBE0 with 1/ε∞ of exact exchange, here 0.43. A full shell with a wide gap was tested for a magnetic state only in r²SCAN. There is no spin–orbit coupling, and no thermal or zero-point term. A cell's highest filled and lowest empty Kohn–Sham levels are given where they lie at the guest, shifted for its images, which can put them outside the gap.", "cells": "The film is modelled by 5 periodic cells, with no surface, which were chosen from 12 for a low energy and a wide gap. Each was built from chosen groups, with no dangling bond, by Wooten, Winer and Weaire's bond switching on our own rough springs, at a chosen 2.7 g/cm³, so its chemistry is assumed, and a deposited film has more defects. The learned potential PET-MAD-S 1.6 then relaxed each, with or without a brief anneal, and kept whichever of 40 or more local disturbances lowered it, and r²SCAN+rVV10 relaxed it to zero stress. This record uses 2 of them.", "check_against_measurements": "This film and charge haven't been checked. In the method's main check, which it missed, singly charged ions' barriers in SiO₂ and As₂Se₃ were about a quarter too low. Six looser comparisons were from 56% too low to 31% too high, and four disputed or doubtful measurements were missed by factors of 2 to 9.", "known_errors": "Cells' barriers scatter by a median 21% of their mean. A missed chain leaves a barrier too high, and a missed site too low. Searched twice as hard from another seed, 11 barriers under 2.8 eV moved by a mean of 7% (37% at worst). Higher ones are usually too high: 11 moved by a mean of 12% (39% at worst), mostly downwards. The RPA, at r²SCAN's structures, differed from 113 full shells' barriers by a mean of 4%, and VASP's r²SCAN from 14 barriers by 1%. In cells four times as large, 9 barriers at charge +1 moved by a mean of 1.4%, and 3 other saddles weren't found again. Real films have rarer and deeper traps, and other defects, than a few small cells do.", "film_alone": {"atoms_in_a_cell": {"Si": 40, "O": 80}, "density_g_per_cm3": 2.57, "r²SCAN_permittivity_at_Γ_as_a_median_of_three_cells": {"static": 4.32, "optical": 2.33}, "gap_at_Γ_eV": {"r²SCAN": 6.37, "r²SCAN+rVV10": 6.26, "PBEsol": 5.62, "HSE06": 7.54, "DD-PBE0": 10.23}}, "definitions": "A cell's barrier is the highest top on the lowest chain of hops found that takes the guest from its lowest site to a site at least 10 Å away, and counts from the lowest site. The search, in r²SCAN, pulled the guest from the low sites in many directions, ran elastic bands between some of them, converged the saddles that mattered, and relaxed to both sides of each. The other methods were run only at the first site and r²SCAN's one or two highest tops, so they can miss their own highest. It's that atom's own barrier, with no field and no other defect. The charge is the whole cell's, and the barrier has no correction for its images. The film's strain energy is that of its atoms as they stand, with the guest taken away, over the untouched film. Its lasting change compares the last site with the first, each emptied and relaxed. Two of the film's atoms count as bonded up to 0.33 Å over their covalent radii's sum, unless both are Si, Ge, B or P and they share two or more N, O or C neighbours. A bond is listed as broken or made only if their distance also changes by over 0.5 Å, and a metal's contacts with metals, Si or Ge aren't listed.", "this_charge's_mean_energy_over_the_stablest_at_mid-gap_eV": {"r²SCAN": 0.0, "HSE06": 0.0}, "mean_barrier_eV": {"r²SCAN": 2.39, "r²SCAN+rVV10": 2.37, "PBEsol": 1.99, "HSE06": 2.36, "DD-PBE0": 2.39}, "methods_spread_percent_of_r²SCAN's": 17, "methods_agree_on_the_cells'_order": true, "rates": {"about": "log₁₀ of the rate a second of such a move, from each method's mean barrier, with an assumed prefactor of 10¹³ a second, no field, and the film and the charge unchanged. An error of 0.2 eV is 1.5 powers of ten at 400 °C.", "100 °C": {"r²SCAN": -19.3, "r²SCAN+rVV10": -19.0, "PBEsol": -13.9, "HSE06": -18.9, "DD-PBE0": -19.3, "r²SCAN's_slowest_and_fastest_cells": [-25.4, -13.1]}, "400 °C": {"r²SCAN": -4.9, "r²SCAN+rVV10": -4.7, "PBEsol": -1.9, "HSE06": -4.7, "DD-PBE0": -4.9, "r²SCAN's_slowest_and_fastest_cells": [-8.3, -1.5]}}, "by_cell": {"cell 1": {"search": "5 paths that a learned potential proposed, 293 pulls and 11 bands met 24 sites and 14 converged saddles, in 8,000 force calls, of which the last 4,693 gained little or nothing.", "barrier_eV": {"r²SCAN": 2.84, "r²SCAN+rVV10": 2.82, "PBEsol": 2.33, "HSE06": 2.82, "DD-PBE0": 2.94}, "r²SCAN": {"lowest_site": {"film's_bonds_changed": "none", "neighbours_Å": "O 2.45, O 2.66", "guest's_Bader_charge_e": 0.86, "cell's_moment_μB": 2.0, "guest's_Hirshfeld_moment_μB": 1.47, "highest_filled_level": {"over_the_film's_valence_edge_eV": 2.14, "share_on_the_guest": 0.65}, "lowest_empty_level": {"over_the_film's_valence_edge_eV": 4.09, "share_on_the_guest": 0.64}, "film's_strain_energy_eV": 0.45, "atoms_within_3.6_Å_of_the_guest_xyz": "O -2.23 -0.72 0.73; O 1.82 1.28 -1.45; O 2.43 -1.66 -0.01; O 0.94 -1.95 2.12; O -1.73 -1.95 -1.59; O 1.60 2.50 0.78; Si -2.88 -1.28 -0.70; O -1.79 1.21 2.42; O -0.48 1.47 -2.95; Si 0.78 2.27 -2.31; Si 2.72 2.07 -0.30; O 0.14 3.25 -1.19; Si -2.99 0.36 1.78"}, "highest_top": {"distance_from_the_lowest_site_Å": 5.9, "film's_bonds_changed_since_then": "none", "neighbours_Å": "O 2.21, O 2.54, O 2.62, O 2.64", "guest's_Bader_charge_e": 0.79, "cell's_moment_μB": 0.0, "guest's_Hirshfeld_moment_μB": 0.01, "highest_filled_level": {"over_the_film's_valence_edge_eV": 2.76, "share_on_the_guest": 0.63}, "lowest_empty_level": {"over_the_film's_valence_edge_eV": 4.07, "share_on_the_guest": 0.52}, "film's_strain_energy_eV": 2.0, "atoms_within_3.6_Å_of_the_guest_xyz": "O 2.01 -0.34 -0.86; O -2.32 -0.79 -0.69; O -1.96 0.42 1.69; O -0.13 2.31 1.29; O -0.19 -2.67 -0.99; Si 2.42 1.21 -1.31; Si -1.05 1.59 2.42; Si -1.72 -2.23 -1.27; O 2.22 2.20 -0.04; Si -3.08 -0.28 0.68; O 1.80 -2.61 0.59; Si 2.82 -1.56 -0.09; O 1.47 1.62 -2.54; Si 0.37 -3.32 0.39; Si 1.22 3.11 0.84; O -0.63 -2.97 1.62"}, "hops": [{"top_eV": 1.67, "neighbours_at_the_top_Å": "O 2.49, O 2.66, O 2.67, O 2.68", "next_site_eV": 0.16, "neighbours_there_Å": "O 2.44, O 2.58", "guest_moves_Å": 6.3, "film's_largest_move_Å": 0.3}, {"top_eV": 2.84, "neighbours_at_the_top_Å": "O 2.21, O 2.54, O 2.62, O 2.64", "next_site_eV": 0.31, "neighbours_there_Å": "O 2.47, O 2.59", "guest_moves_Å": 7.3, "film's_largest_move_Å": 0.3, "lesser_sites_passed": 1}, {"top_eV": 1.41, "neighbours_at_the_top_Å": "O 2.33, O 2.45", "next_site_eV": 1.37, "neighbours_there_Å": "O 2.32, O 2.40", "guest_moves_Å": 2.6, "film's_largest_move_Å": 0.4, "lesser_sites_passed": 1}], "film's_bonds_changed_at_the_end": "none", "lasting_change_in_the_film_eV": 0.0}}, "cell 2": {"search": "197 pulls and 2 bands met 20 sites and 5 converged saddles, in 4,685 force calls, of which the last 3,724 gained little or nothing.", "barrier_eV": {"r²SCAN": 1.93, "r²SCAN+rVV10": 1.92, "PBEsol": 1.64, "HSE06": 1.91, "DD-PBE0": 1.84}, "r²SCAN": {"lowest_site": {"film's_bonds_changed": {"broken": {"Si–O": 1}, "made": {"Si–O": 1}}, "neighbours_Å": "O 2.21", "guest's_Bader_charge_e": 0.81, "cell's_moment_μB": 2.0, "guest's_Hirshfeld_moment_μB": 1.53, "highest_filled_level": {"over_the_film's_valence_edge_eV": 2.47, "share_on_the_guest": 0.71}, "lowest_empty_level": {"over_the_film's_valence_edge_eV": 4.29, "share_on_the_guest": 0.64}, "film's_strain_energy_eV": 1.84, "atoms_within_3.6_Å_of_the_guest_xyz": "O -0.05 2.21 0.01; O -0.04 -2.85 -1.12; O -1.43 1.93 2.14; O -3.19 -0.78 0.15; Si -0.67 2.99 1.22; O -1.05 1.32 -2.86; O 2.76 1.96 0.51; O -0.24 -1.17 -3.22; O 1.60 1.52 -2.66; O 2.68 0.16 2.30; O 2.59 -0.91 -2.25; O 0.60 -1.28 3.30"}, "highest_top": {"distance_from_the_lowest_site_Å": 2.8, "film's_bonds_changed_since_then": {"broken": {"Si–O": 1}, "made": {"Si–O": 1}}, "neighbours_Å": "O 2.41, O 2.46, O 2.69", "guest's_Bader_charge_e": 0.86, "cell's_moment_μB": 2.0, "guest's_Hirshfeld_moment_μB": 1.42, "highest_filled_level": {"over_the_film's_valence_edge_eV": 2.63, "share_on_the_guest": 0.6}, "lowest_empty_level": {"over_the_film's_valence_edge_eV": 3.77, "share_on_the_guest": 0.62}, "film's_strain_energy_eV": 1.07, "atoms_within_3.6_Å_of_the_guest_xyz": "O 0.73 0.05 2.29; O -2.17 -0.55 -1.02; O 0.87 -0.55 -2.49; Si 1.72 1.35 1.91; O 2.73 0.93 0.71; Si -1.87 -2.15 -1.18; O -1.31 -2.82 0.20; O 0.76 2.60 1.62; O -1.59 1.67 -2.34; O -0.51 3.23 -0.55; O -1.89 -0.86 2.65; Si -0.53 -0.27 3.34; Si -2.78 0.61 -2.03; O -0.86 -2.42 -2.39; O 2.19 1.73 -2.17; Si 2.26 0.23 -2.78"}, "hops": [{"top_eV": 1.93, "neighbours_at_the_top_Å": "O 2.41, O 2.46, O 2.69", "next_site_eV": 0.53, "neighbours_there_Å": "O 2.39, O 2.63", "guest_moves_Å": 5.9, "film's_largest_move_Å": 1.0, "lesser_sites_passed": 4}, {"top_eV": 1.82, "neighbours_at_the_top_Å": "O 2.29, O 2.45", "next_site_eV": 0.42, "neighbours_there_Å": "O 2.41, O 2.58", "guest_moves_Å": 5.1, "film's_largest_move_Å": 0.3, "lesser_sites_passed": 1}, {"top_eV": 0.94, "neighbours_at_the_top_Å": "O 2.30", "next_site_eV": 0.91, "neighbours_there_Å": "O 2.35, O 2.63", "guest_moves_Å": 2.2, "film's_largest_move_Å": 0.2}], "film's_bonds_changed_at_the_end": {"broken": {"Si–O": 1}, "made": {"Si–O": 1}}, "lasting_change_in_the_film_eV": 0.0}}}, "doubts": ["Some of these results are doubtful; see the notes after them."], "notes_on_the_results": {"doubts": ["At the highest top in cell 1, the state in r²SCAN, r²SCAN+rVV10, PBEsol, HSE06 and DD-PBE0 has a moment of about 0 μB, but the structure was found with 2."]}, "run_times": ["further relaxations at one charge, in r²SCAN at the searches' cutoff, in our DFT code, 2 runs (121 atoms): 110 to 121 s each on one H100.", "a stretch of the search for hops, in r²SCAN at the searches' cutoff, in our DFT code, 3 runs (121 atoms): 579 to 987 s each on one H100.", "searches for saddles and their ends with a learned potential, and not DFT, 2 runs (121 atoms): 483 to 536 s each on one shared H100.", "saddles from proposed paths, in r²SCAN at the searches' cutoff, in our DFT code (121 atoms): 106 s on one H100.", "single points in r²SCAN, with the search for lower states, in our DFT code, 4 runs (120 to 121 atoms): 84 to 1,003 s each on 8 vCPUs (AMD EPYC 9755).", "single points in r²SCAN, then r²SCAN+rVV10, then PBEsol, with the search for lower states, in our DFT code, 5 runs (121 atoms): 365 to 707 s each on 8 vCPUs (AMD EPYC 9755).", "single points in HSE06, then DD-PBE0, with the search for lower states, in our DFT code, 5 runs (121 atoms): 29 to 42 s each on one H100.", "relaxations of the film with the guest taken out, in r²SCAN at the searches' cutoff, in our DFT code, 2 runs (120 atoms): 188 to 303 s each on 4 vCPUs (AMD EPYC 9755)."]}